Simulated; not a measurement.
{"formula": "CuAu3", "space_group": "I4/mmm", "property": "Mössbauer parameters", "of": {"nucleus": "197Au"}, "method": {"name": "r²SCAN", "program": "dft", "known_error": "Those of linear gold(I) were 11 to 38% too small, and those of square-planar gold(III) up to 1.9 mm/s off, most of all where the measured one is near zero."}, "notes": ["Spin–orbit coupling is left out, which can move the gradients at and beside Au. In our tests it moved some heavy elements' by next to nothing, and Bi's in Bi₂Se₃ by over half."], "caution": "Some of these results are doubtful; see the notes after them.", "structure": {"cell": {"a": 3.987, "c": 16.252}, "sites": [["Cu", "4e", 0, 0, 0.1265], ["Au", "4c", 0, 0.5, 0], ["Au", "4d", 0, 0.5, 0.25], ["Au", "4e", 0, 0, 0.3755]], "relaxed_in": "r²SCAN", "starting_structure": "a calculated one from the Alexandria database"}, "values": {"sites": {"Au1": {"isomer_shift_mm_per_s": null, "quadrupole_splitting_mm_per_s": -0.67, "Vzz_1e21_V_per_m2": -6.27, "asymmetry": 0.16, "Vzz_axis": "at right angles to c"}, "Au2": {"isomer_shift_mm_per_s": null, "quadrupole_splitting_mm_per_s": 0.37, "Vzz_1e21_V_per_m2": 3.49, "asymmetry": 0, "Vzz_axis": "along c"}, "Au3": {"isomer_shift_mm_per_s": null, "quadrupole_splitting_mm_per_s": -0.73, "Vzz_1e21_V_per_m2": -6.89, "asymmetry": 0, "Vzz_axis": "along c"}}}, "ground_state": {"method": "r²SCAN", "program": "dft", "energy_above_hull_meV_per_atom": 17, "magnetic_order": "none"}, "notes_on_the_results": {"notes": ["The parameters are for atoms at rest. Velocities are for the γ ray of 77.3 keV. The splitting has the sign of eQVzz, for the ground level's tabulated quadrupole moment Q of +547 mb (Stone, IAEA, INDC(NDS)-0833, 2021). A site's number counts its element's sites in the structure's order.", "At Au1 the isomer shift comes out as +0.17 mm/s.", "At Au2 the isomer shift comes out as +0.15 mm/s.", "At Au2, a coarser mesh of k-points changes the quadrupole splitting by 0.02 mm/s.", "At Au3 the isomer shift comes out as +0.25 mm/s.", "By Löwdin's projections in the DFT code, Au1's d orbitals hold 9.76 electrons, and dxy + dx²−y² − (dxz + dyz)/2 − dz² is +0.01, with z along the axis of Vzz; Au2's d orbitals hold 9.76 electrons, and dxy + dx²−y² − (dxz + dyz)/2 − dz² is −0.01, with z along the axis of Vzz; Au3's d orbitals hold 9.77 electrons, and dxy + dx²−y² − (dxz + dyz)/2 − dz² is +0.01, with z along the axis of Vzz. These counts move charge from anions to cations, so they compare only between sites with like neighbours, and to about 0.03 electron. A positive imbalance makes Vzz more positive, but uneven p orbitals, which aren't counted, often outweigh it.", "The isomer shift is against a source in Pt, from the density at the nucleus by a straight line that is fitted to the measured shifts of 12 sites. It misses those by nearly a fifth of their range, so the shift isn't given as a value.", "The remaining notes are on the crystal's structure and ground state.", "Another structure of this formula, one from Alexandria in space group P4/mmm, lies 14 meV per atom below the crystal."]}, "run_times": {"this_property": ["r²SCAN single point with electric field gradients (8 atoms, 3,087 k-points): 1.7 min on 4 vCPUs (Intel Xeon).", "r²SCAN single point with electric field gradients on a coarser k-mesh as a check (8 atoms, 1,600 k-points): 66 s on 4 vCPUs (Intel Xeon).", "r²SCAN single point (8 atoms, 675 k-points): 86 s on 4 vCPUs (Intel Xeon).", "Together these used 17 vCPU-minutes."]}}